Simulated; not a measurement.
{"series": "Ions by the loss of X from HfCpX3, in the gas", "what_changes": "the ligand X", "about": "These values are gathered from the members' own records, and the series may have further members that aren't given here. A pair of members is compared in the methods that have both. The methods disagree on it if two put it in opposite orders, each by more than any stated margin, and it's otherwise too close to tell if one is within that margin. Signs are counted likewise. A percentage is null where the mean size is within the margin. Agreement between methods doesn't show that they're right.", "quantities": [{"quantity": "the threshold at 0 K of dissociative attachment, with the electron on what is lost, in eV", "methods_and_checks": ["A threshold is the least energy that an electron has to bring for the parts at rest, with no barrier or resonance calculated, and a negative one means that the step gives out energy. Single points in PySCF, in a triple-zeta basis with diffuse functions (quadruple zeta for CCSD(T)), on ωB97X-D3(BJ) structures, with a shared spin–orbit shift and, unless the value is vertical, zero-point energy. A member may never have been made. Each ion has the lowest form that any start reached. Other isomers weren't searched for, and may lie lower. Thresholds of attachment aren't checked against measurements."], "members": [{"member": "e⁻ + HfCpH3 → HfCpH2 + H⁻ (X = H)", "ωB97M-V": 2.62, "PBE0-D3(BJ)": 2.64, "r²SCAN-D4": 2.57, "B2GP-PLYP-D3(BJ)": 2.79, "CCSD(T)": 2.64}, {"member": "e⁻ + HfCpMe3 → HfCpMe2 + CH3⁻ (X = Me)", "ωB97M-V": 3.37, "PBE0-D3(BJ)": 3.35, "r²SCAN-D4": 3.3, "B2GP-PLYP-D3(BJ)": 3.41}, {"member": "e⁻ + HfCpF3 → HfCpF2 + F⁻ (X = F)", "ωB97M-V": 3.42, "PBE0-D3(BJ)": 3.35, "r²SCAN-D4": 3.44, "B2GP-PLYP-D3(BJ)": 3.39}, {"member": "e⁻ + HfCpCl3 → HfCpCl2 + Cl⁻ (X = Cl)", "ωB97M-V": 1.47, "PBE0-D3(BJ)": 1.47, "r²SCAN-D4": 1.47, "B2GP-PLYP-D3(BJ)": 1.59}, {"member": "e⁻ + HfCpBr3 → HfCpBr2 + Br⁻ (X = Br)", "ωB97M-V": 1.04, "PBE0-D3(BJ)": 1.06, "r²SCAN-D4": 1.02, "B2GP-PLYP-D3(BJ)": 1.24}, {"member": "e⁻ + HfCp(NH2)3 → HfCp(NH2)2 + NH2⁻ (X = NH2, amido)", "ωB97M-V": 3.75, "PBE0-D3(BJ)": 3.69, "r²SCAN-D4": 3.65, "B2GP-PLYP-D3(BJ)": 3.75}, {"member": "e⁻ + HfCp(NMe2)3 → HfCp(NMe2)2 + NMe2⁻ (X = NMe2, dimethylamido)", "ωB97M-V": 3.46, "PBE0-D3(BJ)": 3.33, "r²SCAN-D4": 3.25, "B2GP-PLYP-D3(BJ)": 3.53}, {"member": "e⁻ + HfCp(OH)3 → HfCp(OH)2 + OH⁻ (X = OH, hydroxo)", "ωB97M-V": 3.67, "PBE0-D3(BJ)": 3.61, "r²SCAN-D4": 3.63, "B2GP-PLYP-D3(BJ)": 3.64}, {"member": "e⁻ + HfCp(OMe)3 → HfCp(OMe)2 + OCH3⁻ (X = OMe, methoxo)", "ωB97M-V": 3.39, "PBE0-D3(BJ)": 3.27, "r²SCAN-D4": 3.26, "B2GP-PLYP-D3(BJ)": 3.44}], "agreement": {"margin": 0.05, "all methods": {"on_each_member's_sign": {"agree": 9, "disagree": 0}, "on_each_pair's_order": {"agree": 29, "disagree": 1, "too_close_to_tell": 6}}, "PBE0-D3(BJ) against ωB97M-V": {"on_each_member's_sign": {"agree": 9, "disagree": 0}, "on_each_pair's_order": {"agree": 31, "disagree": 0, "too_close_to_tell": 5}, "mean_difference": -0.0467, "mean_absolute_difference_as_percent_of_the_mean_size": 1.9, "mean_absolute_difference_in_changes_between_members_as_percent_of_their_mean_size": 6.3}, "r²SCAN-D4 against ωB97M-V": {"on_each_member's_sign": {"agree": 9, "disagree": 0}, "on_each_pair's_order": {"agree": 29, "disagree": 0, "too_close_to_tell": 7}, "mean_difference": -0.0667, "mean_absolute_difference_as_percent_of_the_mean_size": 2.4, "mean_absolute_difference_in_changes_between_members_as_percent_of_their_mean_size": 7.8}, "B2GP-PLYP-D3(BJ) against ωB97M-V": {"on_each_member's_sign": {"agree": 9, "disagree": 0}, "on_each_pair's_order": {"agree": 32, "disagree": 0, "too_close_to_tell": 4}, "mean_difference": 0.0656, "mean_absolute_difference_as_percent_of_the_mean_size": 2.7, "mean_absolute_difference_in_changes_between_members_as_percent_of_their_mean_size": 9.3}}}, {"quantity": "the threshold at 0 K of dissociative ionisation, in eV", "methods_and_checks": ["A threshold is the least energy that an electron has to bring for the parts at rest, with no barrier or resonance calculated, and a negative one means that the step gives out energy. Single points in PySCF, in a triple-zeta basis with diffuse functions (quadruple zeta for CCSD(T)), on ωB97X-D3(BJ) structures, with a shared spin–orbit shift and, unless the value is vertical, zero-point energy. A member may never have been made. Each ion has the lowest form that any start reached. Other isomers weren't searched for, and may lie lower. The check that follows covers only the members that are marked as within it. On 16 measured thresholds of dissociative ionisation (of halomethanes, three hydrides and three carbonyls), ωB97M-V is off by a mean of 0.25 eV (2.1%), which passes the limit of 3% that was set beforehand, as do its trends."], "members": [{"member": "e⁻ + HfCpH3 → HfCpH2⁺ + H + 2 e⁻ (X = H)", "ωB97M-V": 9.7, "PBE0-D3(BJ)": 9.52, "r²SCAN-D4": 9.65, "B2GP-PLYP-D3(BJ)": 9.62, "CCSD(T)": 9.73}, {"member": "e⁻ + HfCpMe3 → HfCpMe2⁺ + CH3 + 2 e⁻ (X = Me)", "ωB97M-V": 9.35, "PBE0-D3(BJ)": 9.17, "r²SCAN-D4": 9.13, "B2GP-PLYP-D3(BJ)": 9.28}, {"member": "e⁻ + HfCpF3 → HfCpF2⁺ + F + 2 e⁻ (X = F)", "ωB97M-V": 13.44, "PBE0-D3(BJ)": 13.31, "r²SCAN-D4": 13.54, "B2GP-PLYP-D3(BJ)": 13.47}, {"member": "e⁻ + HfCpCl3 → HfCpCl2⁺ + Cl + 2 e⁻ (X = Cl)", "ωB97M-V": 11.78, "PBE0-D3(BJ)": 11.73, "r²SCAN-D4": 11.85, "B2GP-PLYP-D3(BJ)": 11.82}, {"member": "e⁻ + HfCpBr3 → HfCpBr2⁺ + Br + 2 e⁻ (X = Br)", "ωB97M-V": 10.95, "PBE0-D3(BJ)": 11.0, "r²SCAN-D4": 11.1, "B2GP-PLYP-D3(BJ)": 11.1}, {"member": "e⁻ + HfCp(NH2)3 → HfCp(NH2)2⁺ + NH2 + 2 e⁻ (X = NH2, amido)", "ωB97M-V": 9.89, "PBE0-D3(BJ)": 9.74, "r²SCAN-D4": 9.78, "B2GP-PLYP-D3(BJ)": 9.89}, {"member": "e⁻ + HfCp(NMe2)3 → HfCp(NMe2)2⁺ + NMe2 + 2 e⁻ (X = NMe2, dimethylamido)", "ωB97M-V": 9.14, "PBE0-D3(BJ)": 8.95, "r²SCAN-D4": 8.92, "B2GP-PLYP-D3(BJ)": 9.15}, {"member": "e⁻ + HfCp(OH)3 → HfCp(OH)2⁺ + OH + 2 e⁻ (X = OH, hydroxo)", "ωB97M-V": 11.19, "PBE0-D3(BJ)": 11.05, "r²SCAN-D4": 11.19, "B2GP-PLYP-D3(BJ)": 11.22}, {"member": "e⁻ + HfCp(OMe)3 → HfCp(OMe)2⁺ + OCH3 + 2 e⁻ (X = OMe, methoxo)", "ωB97M-V": 10.44, "PBE0-D3(BJ)": 10.29, "r²SCAN-D4": 10.37, "B2GP-PLYP-D3(BJ)": 10.51}], "agreement": {"margin": 0.05, "all methods": {"on_each_member's_sign": {"agree": 9, "disagree": 0}, "on_each_pair's_order": {"agree": 35, "disagree": 0, "too_close_to_tell": 1}}, "PBE0-D3(BJ) against ωB97M-V": {"on_each_member's_sign": {"agree": 9, "disagree": 0}, "on_each_pair's_order": {"agree": 35, "disagree": 0, "too_close_to_tell": 1}, "mean_difference": -0.124, "mean_absolute_difference_as_percent_of_the_mean_size": 1.3, "mean_absolute_difference_in_changes_between_members_as_percent_of_their_mean_size": 5.1}, "r²SCAN-D4 against ωB97M-V": {"on_each_member's_sign": {"agree": 9, "disagree": 0}, "on_each_pair's_order": {"agree": 36, "disagree": 0}, "mean_difference": -0.0389, "mean_absolute_difference_as_percent_of_the_mean_size": 1.0, "mean_absolute_difference_in_changes_between_members_as_percent_of_their_mean_size": 10.1}, "B2GP-PLYP-D3(BJ) against ωB97M-V": {"on_each_member's_sign": {"agree": 9, "disagree": 0}, "on_each_pair's_order": {"agree": 36, "disagree": 0}, "mean_difference": 0.02, "mean_absolute_difference_as_percent_of_the_mean_size": 0.5, "mean_absolute_difference_in_changes_between_members_as_percent_of_their_mean_size": 5.0}}}, {"quantity": "the threshold at 0 K of dissociative attachment, with the electron on what remains, in eV", "methods_and_checks": ["A threshold is the least energy that an electron has to bring for the parts at rest, with no barrier or resonance calculated, and a negative one means that the step gives out energy. Single points in PySCF, in a triple-zeta basis with diffuse functions (quadruple zeta for CCSD(T)), on ωB97X-D3(BJ) structures, with a shared spin–orbit shift and, unless the value is vertical, zero-point energy. A member may never have been made. Each ion has the lowest form that any start reached. Other isomers weren't searched for, and may lie lower. Thresholds of attachment aren't checked against measurements."], "members": [{"member": "e⁻ + HfCpH3 → HfCpH2⁻ + H (X = H)", "note": "The methods disagree on the spin of HfCpH2⁻: the triplet is lower in PBE0-D3(BJ) and r²SCAN-D4, by up to 0.13 eV. The relaxed HfCpH2⁻ is taken as the singlet in every method.", "ωB97M-V": 3.01, "PBE0-D3(BJ)": 2.84, "r²SCAN-D4": 2.86, "B2GP-PLYP-D3(BJ)": 2.87, "CCSD(T)": 2.83}, {"member": "e⁻ + HfCpMe3 → HfCpMe2⁻ + CH3 (X = Me)", "ωB97M-V": 3.17, "PBE0-D3(BJ)": 3.03, "r²SCAN-D4": 2.92, "B2GP-PLYP-D3(BJ)": 2.98}, {"member": "e⁻ + HfCpF3 → HfCpF2⁻ + F (X = F)", "ωB97M-V": 6.29, "PBE0-D3(BJ)": 6.14, "r²SCAN-D4": 6.32, "B2GP-PLYP-D3(BJ)": 6.19}, {"member": "e⁻ + HfCpCl3 → HfCpCl2⁻ + Cl (X = Cl)", "note": "The methods disagree on the spin of HfCpCl2⁻: the triplet is lower in r²SCAN-D4, by up to 0.02 eV. The relaxed HfCpCl2⁻ is taken as the singlet in every method.", "ωB97M-V": 4.33, "PBE0-D3(BJ)": 4.32, "r²SCAN-D4": 4.37, "B2GP-PLYP-D3(BJ)": 4.33}, {"member": "e⁻ + HfCpBr3 → HfCpBr2⁻ + Br (X = Br)", "note": "The methods disagree on the spin of HfCpBr2⁻: the triplet is lower in PBE0-D3(BJ) and r²SCAN-D4, by up to 0.10 eV. The relaxed HfCpBr2⁻ is taken as the singlet in every method.", "ωB97M-V": 3.44, "PBE0-D3(BJ)": 3.55, "r²SCAN-D4": 3.6, "B2GP-PLYP-D3(BJ)": 3.61}, {"member": "e⁻ + HfCp(NMe2)3 → HfCp(NMe2)2⁻ + NMe2 (X = NMe2, dimethylamido)", "ωB97M-V": 3.94, "PBE0-D3(BJ)": 3.72, "r²SCAN-D4": 3.62, "B2GP-PLYP-D3(BJ)": 3.88}, {"member": "e⁻ + HfCp(OH)3 → HfCp(OH)2⁻ + OH (X = OH, hydroxo)", "ωB97M-V": 5.32, "PBE0-D3(BJ)": 5.11, "r²SCAN-D4": 5.18, "B2GP-PLYP-D3(BJ)": 5.21}, {"member": "e⁻ + HfCp(OMe)3 → HfCp(OMe)2⁻ + OCH3 (X = OMe, methoxo)", "ωB97M-V": 4.86, "PBE0-D3(BJ)": 4.64, "r²SCAN-D4": 4.65, "B2GP-PLYP-D3(BJ)": 4.83}], "agreement": {"margin": 0.05, "all methods": {"on_each_member's_sign": {"agree": 8, "disagree": 0}, "on_each_pair's_order": {"agree": 27, "disagree": 0, "too_close_to_tell": 1}}, "PBE0-D3(BJ) against ωB97M-V": {"on_each_member's_sign": {"agree": 8, "disagree": 0}, "on_each_pair's_order": {"agree": 28, "disagree": 0}, "mean_difference": -0.126, "mean_absolute_difference_as_percent_of_the_mean_size": 3.6, "mean_absolute_difference_in_changes_between_members_as_percent_of_their_mean_size": 9.4}, "r²SCAN-D4 against ωB97M-V": {"on_each_member's_sign": {"agree": 8, "disagree": 0}, "on_each_pair's_order": {"agree": 27, "disagree": 0, "too_close_to_tell": 1}, "mean_difference": -0.105, "mean_absolute_difference_as_percent_of_the_mean_size": 3.8, "mean_absolute_difference_in_changes_between_members_as_percent_of_their_mean_size": 14.4}, "B2GP-PLYP-D3(BJ) against ωB97M-V": {"on_each_member's_sign": {"agree": 8, "disagree": 0}, "on_each_pair's_order": {"agree": 28, "disagree": 0}, "mean_difference": -0.0575, "mean_absolute_difference_as_percent_of_the_mean_size": 2.3, "mean_absolute_difference_in_changes_between_members_as_percent_of_their_mean_size": 9.1}}}]}